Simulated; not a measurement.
{"formula": "V2Rh3Zn", "space_group": "P4/mmm", "property": "relaxed structure and formation energy", "method": {"name": "r²SCAN", "program": "dft", "known_error": "On magnetic metals in our tests, it missed measured formation enthalpies by 0.08 eV per atom and volumes by 2% on average. Its competing phases and elements may have used any of our builds. Put on one zero, their energies agreed within 0.13 meV per atom in nine of ten, but about one magnetic run in fifty ended in another state."}, "notes": ["A learned potential took the relaxation's first steps, and DFT finished it. No distortion of lower symmetry was looked for, except any that an order of spins or orbitals brings, so the crystal may be unstable against one.", "The hull is built from a list of measured and predicted phases of these elements, in the same method. Most of those were relaxed by a learned potential and then loosely by DFT, which in a few left the potential's cell as it was.", "In our tests the cohesive energies of 22 transition metals missed by 0.4 eV per atom on average, and a compound carries its elements' errors in proportion.", "The states at the Fermi level are averaged over about 0.1 eV.", "A label such as Rh1 counts that element's sites, in the structure's order.", "The formation energy is relative to bcc V, fcc Rh and hcp Zn.", "Our list of phases has no other structure of this formula, so none was compared.", "r²SCAN can give a metal moments that are too large, or that the real one lacks, and can choose the wrong order."], "structure": {"cell": {"a": 2.811, "c": 10.254}, "sites": [["V", "2g", 0, 0, 0.1731], ["Rh", "1c", 0.5, 0.5, 0], ["Rh", "2h", 0.5, 0.5, 0.3309], ["Zn", "1b", 0, 0, 0.5]], "relaxed_in": "r²SCAN", "before_relaxation": {"source": "a calculated one from the Alexandria database", "space_group": "P4/mmm", "cell": {"a": 2.827, "c": 10.377}, "sites": [["V", "2g", 0, 0, 0.1724], ["Rh", "1c", 0.5, 0.5, 0], ["Rh", "2h", 0.5, 0.5, 0.3296], ["Zn", "1b", 0, 0, 0.5]]}}, "values": {"formation_energy_eV_per_atom": -0.461, "energy_above_hull_meV_per_atom": 26, "cohesive_energy_eV_per_atom": 4.98, "band_gap_eV": 0.0, "states_at_fermi_level_per_eV_per_atom": 0.62, "unenhanced_sommerfeld_coefficient_mJ_per_K2_per_mol_of_atoms": 1.46, "density_g_per_cm3": 9.75, "volume_Å3_per_atom": 13.51, "magnetic_order": "antiferromagnetic", "kind_of_order_is_decided_in_this_method": true, "net_moment_μB_per_formula_unit": 0.0, "dimensions_of_bonding": 3, "is_polar": false, "nearest_neighbours_Å": {"V–Rh": 2.56, "Rh–Zn": 2.64}, "neighbours": {"V": "8 Rh (4 at 2.56 and 4 at 2.66 Å) and 4 V at 2.81 Å [cuboctahedron]", "Rh1": "8 V at 2.66 Å and 4 Rh at 2.81 Å [cuboctahedron]", "Rh2": "4 V at 2.56 Å, 4 Zn at 2.64 Å and 4 Rh at 2.81 Å [cuboctahedron]", "Zn": "8 Rh at 2.64 Å and 4 Zn at 2.81 Å [cuboctahedron]"}, "shortest_distances_of_other_pairs_Å": {"V–Zn": 3.35}, "lowest_mixture_of_other_formulas": [{"formula": "VRh", "space_group": "Cmmm", "share_of_atoms": 0.5, "formation_energy_eV_per_atom": -0.442, "structure_is_from": "the Materials Project"}, {"formula": "VRh3Zn2", "space_group": "Cmmm", "share_of_atoms": 0.5, "formation_energy_eV_per_atom": -0.531, "structure_is_by_analogy": true}], "energy_above_that_mixture_meV_per_atom": 26}, "run_times": {"relaxation_and_ground_state": ["The learned potential PET-OMat, first guess at the structure, which DFT may not use (6 atoms): 7 s on 4 vCPUs (AMD EPYC).", "r²SCAN single point, 11 runs: from 7 s (6 atoms, 588 k-points, light settings) to 28 s (12 atoms, 294 k-points, spin-polarised, light settings) on 4 vCPUs (AMD EPYC), summing to 2.9 min.", "r²SCAN single point, 6 runs (spin-polarised): from 8 s (12 atoms, 300 k-points, light settings) to 22 s (24 atoms, 144 k-points, light settings) on 16 vCPUs (AMD EPYC), summing to 79 s.", "r²SCAN relaxation (6 atoms, 484 k-points, spin-polarised, 5 steps): 10 s on 16 vCPUs (AMD EPYC).", "r²SCAN single point, 3 runs (12 atoms, spin-polarised, light settings): from 1.8 min (294 k-points) to 2.7 min (288 k-points) on 4 vCPUs (AMD EPYC), summing to 6.6 min.", "r²SCAN single point with band energies (12 atoms, 648 k-points, bands at 155 k-points, spin-polarised): 24 s on 16 vCPUs (AMD EPYC).", "Together these used 68 vCPU-minutes."]}}